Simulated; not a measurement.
{"formula": "VNi15Ge4", "space_group": "P4/mmm", "property": "optical response and colour of a metal", "method": {"name": "r²SCAN", "program": "dft", "known_error": "In our tests on 21 metals, its reflectance near 633 nm missed the measured one by 4 percentage points in the median, but by 19 to 28 in copper, TiN and AuAl₂, and in an earlier test by 38 in VN."}, "notes": ["The spectrum is that of independent particles, without local fields or spin–orbit coupling. The free electrons' damping isn't calculated, but taken as 0.1 eV. The transitions between bands are smeared by 0.1 eV, and their lifetimes, which would smooth peaks and dips, are left out.", "A reflectance is a flat surface's at normal incidence, and the colour is that of its mirror reflection in daylight. They and ε are means over polarisations. The film is free-standing and has that mean ε, and the sunlight is AM1.5G. The sphere is far smaller than the wavelength, and a value for a range is a mean over photon energy.", "The lowest plasmon is taken as the first energy at which ε₁ rises through zero with an ε₂ under 2, or under 5 if that zero is sharp. The strongest peak of energy loss can lie far higher. Over 8 eV ε₁ often grazes zero, so the plasmon can be many eV wide, and another zero could have counted. Its energy hasn't been tested against measurement."], "structure": {"cell": {"a": 3.531, "c": 17.631}, "sites": [["V", "1a", 0, 0, 0], ["Ni", "1c", 0.5, 0.5, 0], ["Ni", "2e", 0, 0.5, 0.5], ["Ni", "2h", 0.5, 0.5, 0.1983], ["Ni", "2h", 0.5, 0.5, 0.3993], ["Ni", "4i", 0, 0.5, 0.0972], ["Ni", "4i", 0, 0.5, 0.2991], ["Ge", "2g", 0, 0, 0.2011], ["Ge", "2g", 0, 0, 0.4004]], "relaxed_in": "r²SCAN", "starting_structure": "a calculated one from the Alexandria database"}, "values": {"unscreened_plasma_energy_of_free_electrons_eV": 1.84, "least_unscreened_plasma_energy_over_polarisations_eV": 1.34, "polarisation_of_plasmon_and_onset": "across c", "lowest_plasmon_eV": 17.9, "interband_onset_eV": null, "reflectance_percent": {"450 nm": 60, "550 nm": 67, "633 nm": 69, "650 nm": 70}, "permittivity_at_633_nm": {"ε1": -14, "ε2": 30}, "interband_ε2": {"0.5 eV": 36, "0.75 eV": 53, "1 eV": 67, "1.25 eV": 70, "1.5 eV": 58, "2 eV": 29, "3 eV": 12, "5 eV": 7.8}, "plasmonic_quality_−ε1/ε2_at_633_nm": 0.47, "colour_CIELAB": {"L*": 86, "a*": -1, "b*": 6, "C*": 6}, "sunlight_absorbed_by_an_opaque_piece_percent": 34, "daylight_through_a_10_nm_film_percent": 17, "width_of_hyperbolic_range_eV": 0.0, "absorption_of_a_small_sphere_in_water_um2_per_um3": {"400 to 700 nm": 14, "700 to 1350 nm": 2.3}, "mean_interband_ε2_from_800_to_2500_nm": 59}, "ground_state": {"method": "r²SCAN", "program": "dft", "energy_above_hull_meV_per_atom": 0, "magnetic_order": "none"}, "notes_on_the_results": {"notes": ["The free electrons' plasma energy is 1.84 eV (2.0 across c and 1.3 along c). The plasmon is given for light polarised across c, where the crystal conducts best. That polarisation's ε₁ first rises through zero at 0.21 eV, but with an ε₂ of 73 that is too damped to count as a plasmon. The lowest zero that is sharp, or has little loss, is the plasmon at 17.90 eV.", "Up to 8 eV, the mean ε₂ of the transitions between bands has a local peak of 70 at 1.2 eV. For light polarised across c, the ε₂ of the transitions between bands is already over 1 at 0.3 eV, the lowest energy that is looked at, so no onset is given. A clear window, in which it stays under 1 just above the plasmon, is looked for only where the plasmon lies under 5 eV.", "At 633 nm, depending on the polarisation, it reflects 71% across c and 67% along c, a contrast of 4 points.", "The absorption of a small sphere of it in water has no strong, clear peak between 0.5 and 5 eV, but rises to 60 μm² per μm³ by 5 eV. The sphere's plasmon needs ε₁ near −3.5 and a small ε₂.", "From 5.10 eV to 5.94 eV, ε₁ is negative for one polarisation and positive for another, and that is the widest of several such stretches. But to count as hyperbolic it has to be larger in size than ε₂ in both, and no such range is 0.05 eV wide. Within that stretch it comes nearest at 5.15 eV, where ε is 0.30 + 7.4i across c and −0.34 + 7.7i along c."]}, "run_times": {"this_property": ["r²SCAN single point with independent-particle optics (20 atoms, 288 k-points, 326 bands, k·p interpolation between the k-points): 4.9 min on 4 vCPUs (AMD EPYC)."]}}